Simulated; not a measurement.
{"formula": "EuO(OH)", "space_group": "P2_1/m", "property": "magnetic ground state among collinear orders", "method": {"name": "r²SCAN", "program": "dft", "known_error": "On compounds whose moments are Eu's in our tests, it told rightly whether a magnet has a net moment or is an antiferromagnet in 40 of 65, gave a net moment to 25 of the 51 antiferromagnets, and gave moments to all 6 that have no magnetic order. Its competing phases and elements may have used any of our builds. Put on one zero, their energies agreed within 0.13 meV per atom in nine of ten, but about one magnetic run in fifty ended in another state."}, "notes": ["The moments are spins alone, and a site's is that within a sphere whose radius is about 0.4 of its atom's shortest bond.", "A label such as O1 counts that element's sites, in the structure's order.", "r²SCAN puts Eu's filled 4f levels too high, which narrows the gap of a compound of divalent Eu or closes it, and its volume can be 5% too small. It also binds trivalent Eu too weakly, by about 0.6 eV for each Eu atom beyond its usual error, in our test against measurement.", "Beside the open 4f shell of trivalent Ce, Eu or Yb, the gap in r²SCAN usually opens at the 4f levels, and was 4 to 8 times too narrow in our tests on five oxides."], "caution": "Some of these results are doubtful; see the notes after them.", "structure": {"cell": {"a": 4.361, "b": 3.742, "c": 6.097, "beta": 108.06}, "sites": [["Eu", "2e", 0.1732, 0.25, 0.3091], ["O", "2e", 0.7375, 0.25, 0.4531], ["O", "2e", 0.747, 0.25, 0.9372], ["H", "2e", 0.5206, 0.25, 0.9222]], "relaxed_in": "r²SCAN", "starting_structure": "a calculated one, made by putting other elements into a structure from the Materials Project or the Crystallography Open Database and relaxing it with the learned potential PET-OMat"}, "values": {"magnetic_order": "ferromagnetic", "kind_of_order_is_decided_in_this_method": false, "net_moment_μB_per_formula_unit": 6.0, "magnetisation_T": 1.48, "site_moments_μB": {"Eu": 5.96, "O1": -0.12}, "list_of_orders": [{"order": "spins opposed in none of the Eu–Eu pairs at 3.60 Å, none at 3.66 Å, all at 4.06 Å, none at 4.36 Å and all at 6.10 Å", "energy_meV_per_magnetic_atom": -0.3}, {"order": "parallel spins", "energy_meV_per_magnetic_atom": 0}, {"order": "spins opposed in none of the Eu–Eu pairs at 3.60 Å, all at 3.66 Å, all at 4.06 Å, all at 4.36 Å and none at 6.10 Å", "energy_meV_per_magnetic_atom": 7.0}, {"order": "spins opposed in none of the Eu–Eu pairs at 3.60 Å, all at 3.66 Å, none at 4.06 Å, all at 4.36 Å and all at 6.10 Å", "energy_meV_per_magnetic_atom": 8.0}, {"order": "spins opposed in all of the Eu–Eu pairs at 3.60 Å, none at 3.66 Å, all at 4.06 Å, all at 4.36 Å and all at 6.10 Å", "energy_meV_per_magnetic_atom": 12.3}]}, "ground_state": {"method": "r²SCAN", "program": "dft", "energy_above_hull_meV_per_atom": 0}, "notes_on_the_results": {"notes": ["By their coarse meshes of k-points, the list's energies can be several meV off.", "Its Eu has a moment of about 6 μB, which marks it as trivalent, or nearly so. The real trivalent ion has no moment in its ground state, since its orbital moment, which is left out here, cancels its spin. r²SCAN also puts its one empty majority-spin 4f level at or just above the Fermi level, which closes any real gap or makes it far too narrow.", "The magnetic order is undecided, since the lowest states are too close to rank with confidence. One of them has opposed spins and no net moment, and the values are for another.", "No state is clearly lower than this one, of those found from 12 collinear starts. The list's distances and energies, per Eu, are from rougher runs with fewer k-points, on the structure relaxed from parallel spins. With the full k-points, and relaxed only where that promised a gain, the best other state lies 0.3 meV per Eu lower. That is so slight that parallel spins are shown by convention. The gap depends on the order: in r²SCAN and on the same k-points, another state, with opposed spins and no net moment, has a gap that is 0.09 eV wider. The list leaves out further states, from +10.5 up."]}}